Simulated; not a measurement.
{"formula": "EuPSe3", "space_group": "P2_1/c", "property": "band gap", "method": {"name": "HSE06, without phonons or spin–orbit coupling", "program": "our DFT code", "known_error": "In our tests on three rock-salt chalcogenides of divalent europium, HSE06's gap was 1 to 1.5 eV narrower than the measured one, and we have no test on its other compounds."}, "notes": ["With divalent europium this gap depends on the code: VASP's is usually about 0.3 eV narrower than our DFT code's.", "HSE06 with spin–orbit coupling isn't set up here for magnets.", "Coordinates of k are in the reciprocal axes of the conventional cell.", "The remaining notes are on the crystal's structure and ground state.", "r²SCAN can make the volume of a compound of divalent Eu 5% too small.", "r²SCAN puts europium's filled 4f states too high, so the real gap may be much wider than r²SCAN's.", "r²SCAN+rVV10 can choose the wrong magnetic order, or give one to a crystal that really has none."], "caution": "The crystal's structure or ground state is in some doubt; see the notes after the results.", "values": {"band_gap_eV": 2.15, "gap_type": "direct", "valence_top_at": "zone-boundary point k = (0.5, 0, 0)", "conduction_bottom_at": "zone-boundary point k = (0.5, 0, 0)", "least_direct_gap_eV": 2.15, "band_gap_with_spin_orbit_eV": null}, "structure": {"cell": {"a": 6.888, "b": 7.744, "c": 11.709, "beta": 124.41}, "sites": [["Eu", "4e", 0.2101, 0.1127, 0.2509], ["P", "4e", 0.1273, 0.6057, 0.0642], ["Se", "4e", 0.1036, 0.1928, 0.9438], ["Se", "4e", 0.2824, 0.6973, 0.9546], ["Se", "4e", 0.378, 0.0075, 0.7679]], "relaxed_in": "r²SCAN+rVV10", "starting_structure": "a measured one from the Crystallography Open Database"}, "ground_state": {"method": "r²SCAN+rVV10", "program": "our DFT code", "energy_above_hull_meV_per_atom": 0, "band_gap_eV": 0.48, "magnetic_order": "ferromagnetic", "kind_of_order_is_decided_in_this_method": false}, "notes_on_the_results": {"notes": ["Both edges belong to the majority spin.", "The valence bands are as high at a point near k = (0.33, 0, −0.5), to within 0.01 eV.", "The remaining notes are on the crystal's structure and ground state.", "The magnetic order is undecided, since the lowest states are too close to rank with confidence."]}, "run_times": {"this_property": ["Our DFT code, HSE06 single point with band energies (20 atoms, 18 k-points, bands at 8 k-points, spin-polarised): 2.8 min on 16 vCPUs (AMD EPYC)."]}}